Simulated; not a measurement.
{"formula": "PbMnO3", "space_group": "P2/c", "property": "relaxed structure and formation energy", "method": {"name": "r²SCAN+U+rVV10 (U = 1.7 eV on Mn)", "program": "dft", "known_error": "On oxides and halides with a U in our tests, it missed measured formation enthalpies by 0.03 eV per atom and volumes by 2% on average. Its competing phases and elements may have used any of our builds. Put on one zero, their energies agreed within 0.13 meV per atom in nine of ten, but about one magnetic run in fifty ended in another state."}, "notes": ["The values with spin–orbit coupling rest on a further run, with no atom moved and the spins started along c. All the others leave it out. In our tests on four compounds of Pb, formation energies lay 0.12 eV per atom below measured enthalpies on average without the coupling, and 0.03 below with it.", "The hull is built from a list of measured and predicted phases of these elements, in the same method. Most of those were relaxed by a learned potential and then loosely by DFT, which in a few left the potential's cell as it was.", "The energies of the metals with a U, and of O₂, F₂ and Cl₂, each have a shift that is fitted to measured formation enthalpies.", "A label such as Mn1 counts that element's sites, in the structure's order.", "The formation energy is relative to fcc Pb, Mn's fitted energy and O₂'s fitted energy.", "The relaxed crystal is itself among the listed phases, one from the Materials Project.", "r²SCAN+U+rVV10 can choose the wrong magnetic order, or give one to a crystal that really has none."], "caution": "Some of these results are doubtful; see the notes after them.", "structure": {"cell": {"a": 10.066, "b": 5.712, "c": 4.949, "beta": 96.42}, "sites": [["Pb", "4g", 0.3704, 0.2193, 0.4768], ["Mn", "2e", 0, 0.1259, 0.25], ["Mn", "2e", 0, 0.6238, 0.25], ["O", "4g", 0.0971, 0.3773, 0.1053], ["O", "4g", 0.0973, 0.1252, 0.6048], ["O", "4g", 0.4023, 0.1783, 0.9686]], "relaxed_in": "r²SCAN+U+rVV10 (U = 1.7 eV on Mn)", "before_relaxation": {"source": "a calculated one from the Materials Project", "space_group": "P2/c", "cell": {"a": 10.361, "b": 5.898, "c": 5.067, "beta": 94.56}, "sites": [["Pb", "4g", 0.3712, 0.2125, 0.4923], ["Mn", "2e", 0, 0.1266, 0.25], ["Mn", "2e", 0, 0.6232, 0.25], ["O", "4g", 0.0952, 0.3791, 0.0981], ["O", "4g", 0.0955, 0.1275, 0.5974], ["O", "4g", 0.4035, 0.1762, 0.9659]]}}, "values": {"formation_energy_eV_per_atom": -1.549, "energy_above_hull_meV_per_atom": 132, "band_gap_eV": 0.0, "states_at_fermi_level_per_eV_per_atom": 0.11, "unenhanced_sommerfeld_coefficient_mJ_per_K2_per_mol_of_atoms": 0.25, "density_g_per_cm3": 7.29, "volume_Å3_per_atom": 14.14, "magnetic_order": "ferromagnetic", "kind_of_order_is_decided_in_this_method": false, "net_moment_μB_per_formula_unit": 3.0, "formation_energy_with_spin_orbit_eV_per_atom": -1.498, "band_gap_with_spin_orbit_eV": 0.0, "states_at_fermi_level_with_spin_orbit_per_eV_per_atom": 0.09, "dimensions_of_bonding": 2, "is_polar": false, "nearest_neighbours_Å": {"Mn–O": 1.9, "Pb–O": 2.29}, "neighbours": {"Pb": "5 O (4 at 2.29 to 2.58 and 1 at 2.94 Å) [1 more O at 3.26 Å]", "Mn1": "6 O (2 at 1.91 and 4 at 1.92 Å) [MnO₆ octahedron, angles 83 to 97°]", "Mn2": "6 O (2 at 1.90, 2 at 1.91 and 2 at 1.92 Å) [MnO₆ octahedron, angles 83 to 97°]", "O1": "3 Mn (1 at 1.90, 1 at 1.91 and 1 at 1.92 Å)", "O2": "3 Mn (1 at 1.91 and 2 at 1.92 Å) and 1 Pb at 2.94 Å", "O3": "4 Pb (2 at 2.29, 1 at 2.43 and 1 at 2.58 Å)"}, "shortest_distances_of_other_pairs_Å": {"Mn–Mn": 2.84, "Pb–Pb": 3.52, "Pb–Mn": 3.81}, "lowest_mixture_of_other_formulas": [{"formula": "Pb2Mn3O8", "space_group": "C2/m", "share_of_atoms": 0.65, "formation_energy_eV_per_atom": -1.723, "structure_is_from": "our own calculations"}, {"formula": "Pb2MnO4", "space_group": "P-42_1c", "share_of_atoms": 0.35, "formation_energy_eV_per_atom": -1.583, "structure_is_from": "the Materials Project"}], "energy_above_that_mixture_meV_per_atom": 125}, "notes_on_the_results": {"notes": ["DFT reaches this structure both by itself and after a learned potential has taken the relaxation's first steps. No distortion of lower symmetry was looked for, except any that an order of spins or orbitals brings, so the crystal may be unstable against one.", "The states at the Fermi level are averaged over about 0.1 eV. Its bands overlap so little that this average may be what gives it most of them, so they and the Sommerfeld coefficient are only rough.", "Through its 5 O, Pb shares edges with 5 Pb, and corners with 2 Pb (Pb–O–Pb 162°) and 3 Mn. Through its 6 O, Mn1 shares edges with 6 Mn, and corners with 4 Pb. Through its 6 O, Mn2 shares edges with 6 Mn, and corners with 2 Pb.", "The strongest bonds, judged by their lengths, form layers and chains, and the shortest contact between those is Pb–O at 2.94 Å.", "The crystal lies 132 meV per atom above another structure of this formula, one from Alexandria in space group R-3. That structure has a formation energy of −1.681 eV per atom and 14.7 Å³ per atom, and is listed with 10 atoms in its primitive cell. On its own mesh of k-points, that structure's gap is 1.7 eV in r²SCAN+U+rVV10 (a full calculation may find another magnetic order, and a gap that differs by about 1 eV).", "The magnetic order is undecided, since the lowest states are too close to rank with confidence.", "Occupations of the d shells' natural orbitals, out of 1 for each spin, with U = 1.7 eV on Mn: Mn1, majority 0.99 × 3, 0.59, 0.53 and minority 0.30, 0.29, 0.10 × 3; Mn2, majority 0.99 × 3, 0.56, 0.52 and minority 0.31 × 2, 0.11 × 2, 0.10.", "The electrons with a U may settle in several states, and this is the lowest that a search found in this cell.", "It has no gap, as the valence and conduction bands overlap, by at least 0.06 eV.", "With spin–orbit coupling it has no gap, as the valence and conduction bands, of both spins together, overlap by at least 0.02 eV. Without it there is none, as they overlap by at least 0.06 eV. The two overlaps come from different k-points, so a change in them needn't all be the coupling's.", "The crystal comes out as a metal with its U, which suits insulators: a U favours moments, and an order of charges or orbitals that would open a gap can be missed."]}, "run_times": {"relaxation_and_ground_state": ["r²SCAN+U+rVV10 single point, 43 runs: from 8 s (20 atoms, 36 k-points, spin-polarised) to 39 s (40 atoms, 56 k-points, spin-polarised, light settings) on 16 vCPUs, summing to 16 min.", "r²SCAN+U+rVV10 single point, 6 runs (20 atoms, 24 k-points, spin-polarised, light settings): 29 to 43 s each on 4 vCPUs (Intel Xeon), summing to 3.7 min.", "r²SCAN+U+rVV10 search for the lowest filling of the orbitals, 3 runs (20 atoms, spin-polarised, light settings): from 43 s to 92 s (both of those: 12 k-points) on 4 vCPUs (Intel Xeon), summing to 3.5 min.", "r²SCAN+U+rVV10 relaxation, 10 runs (spin-polarised): from 37 s (40 atoms, 40 k-points, 8 steps) to 5.0 min (40 atoms, 80 k-points, 8 steps) on 16 vCPUs, summing to 17 min.", "r²SCAN+U+rVV10 single point with band energies, 5 runs (20 atoms, 384 k-points, spin-polarised): from 52 s (bands at 30 k-points) to 1.8 min (bands at 258 k-points) on 16 vCPUs (Intel Xeon), summing to 6.1 min.", "r²SCAN+U+rVV10 single point with density of states (20 atoms, 72 k-points, 576-point k-mesh for the density of states, spin-polarised): 1.8 min on 16 vCPUs (Intel Xeon).", "r²SCAN+U+rVV10+SOC single point with density of states (20 atoms, 72 k-points, 576-point k-mesh for the density of states): 21 min on 16 vCPUs (Intel Xeon).", "r²SCAN+U+rVV10+SOC single point with band energies (20 atoms, 72 k-points, bands at 22 k-points): 61 s on 16 vCPUs (Intel Xeon).", "Together these used 17 vCPU-hours."]}}